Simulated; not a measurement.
{"formula": "Na", "space_group": "Im-3m", "property": "sound speeds, the Debye temperature, and rough estimates of the thermal conductivity", "method": {"name": "Christoffel's equation for sound, starting from the crystal as relaxed in r²SCAN+rVV10", "program": "dft", "run_in": "r²SCAN+rVV10", "by_quantity": ["Debye temperature, longitudinal speed of sound, transverse speed of sound: r²SCAN+rVV10, from the elastic constants"], "in_general": "The elastic constants, from strained cells in the ground state's own method, give the speeds and the Debye temperature. Cahill's model gives the conductivity of a glass, and Slack's formula a rough one for the crystal, with no scattering calculated and the anharmonicity guessed from Poisson's ratio. In our test on 51 measured crystals, with r²SCAN's elastic constants, Slack's was typically off by a factor of 2.6, either way. The ground state's own program gives the stresses. Our own scripts fit the elastic constants to them, and apply the published formulas."}, "structure": {"cell": {"a": 4.208}, "sites": [["Na", "2a", 0, 0, 0]], "relaxed_in": "r²SCAN+rVV10", "starting_structure": "a measured one from the Crystallography Open Database"}, "values": {"longitudinal_sound_speed_of_a_polycrystal_in_km/s": 3.4, "shear_sound_speed_of_a_polycrystal_in_km/s": 1.7, "Debye_mean_of_the_sound_speeds_in_km/s": 1.77, "highest_sound_speed_in_any_direction_in_km/s": 4.01, "lowest_sound_speed_in_any_direction_in_km/s": 0.9, "acoustic_impedance_of_a_polycrystal_in_MRayl": 3.5, "Debye_temperature_from_the_elastic_constants_in_K": 158, "least_lattice_thermal_conductivity_at_300_K_by_Cahill's_model_in_W/(m_K)": 0.33, "lattice_thermal_conductivity_at_300_K_by_Slack's_formula_in_W/(m_K)": null}, "notes_on_the_results": {"notes": ["Sound, from the elastic constants by the DFT code's r²SCAN+rVV10: in a polycrystal 3.40 km/s lengthwise and 1.70 in shear, from a bulk modulus of 7.9 GPa, a shear modulus of 3.0 GPa and a density of 1.02 g/cm³. Its acoustic impedance is 3.5 MRayl.", "The three waves' speeds in km/s are 2.96, 2.51 and 2.51 along a. Over all directions they range from 0.90 to 4.01.", "Debye temperature: 158 K, from a mean speed of 1.77 km/s, which is over the single crystal's directions and weights the slowest waves most.", "Cahill's model gives 0.33 W/(m K) at 300 K for the conductivity that its lattice would have as a glass, which is roughly the least that it could have.", "In r²SCAN+rVV10 it is a metal, whose electrons carry and scatter heat, so Slack's estimate is left out."]}, "run_times": {"this_calculation": ["r²SCAN+rVV10 relaxation in a fixed cell for the elastic constants, 2 runs (1 atom, 22×22×22 k-mesh, 1 step): 4 s each on 16 vCPUs (AMD EPYC)."]}}